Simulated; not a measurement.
{"formula": "MgTi2CoIr2Al2", "space_group": "P-4m2", "property": "altermagnetism and spin splitting", "method": {"name": "r²SCAN", "program": "dft", "known_error": "Its classing of a given order agreed with a second analysis for all 137 antiferromagnets in our tests, so it is as sure as the calculated order and structure."}, "notes": ["In the calculated order, spins are opposed in all of the Co–Co pairs at 4.31 Å and in none at 6.10 Å. The real crystal's pattern can be another.", "The values leave out spin–orbit coupling.", "The remaining notes are on the crystal's structure and ground state.", "r²SCAN puts the magnetic metals Cr, Fe and Co too low in energy beside many of their compounds, so one that has been made can seem unstable, most of all where that element is among its competing phases.", "r²SCAN can give a metal moments that are too large, or that the real one lacks, and can choose the wrong order."], "values": {"is_altermagnet": false, "largest_spin_moment_within_a_sphere_μB": 1.55}, "structure": {"cell": {"a": 4.31, "c": 6.158}, "sites": [["Mg", "1a", 0, 0, 0], ["Ti", "2g", 0, 0.5, 0.2609], ["Co", "1c", 0.5, 0.5, 0.5], ["Ir", "1b", 0.5, 0.5, 0], ["Ir", "1d", 0, 0, 0.5], ["Al", "2g", 0, 0.5, 0.7382]], "relaxed_in": "r²SCAN", "starting_structure": "a calculated one from the Open Quantum Materials Database"}, "ground_state": {"method": "r²SCAN", "program": "dft", "energy_above_hull_meV_per_atom": 38, "magnetic_order": "antiferromagnetic"}, "notes_on_the_results": {"notes": ["It isn't an altermagnet, since a translation takes one spin's atoms to the other's, which makes the two spins' bands the same at every k-point. None of the orders that were searched is one."]}}